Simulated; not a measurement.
{"formula": "C26H22MnN12", "space_group": "P-1", "property": "magnetic ground state among collinear orders", "method": {"name": "r²SCAN+rVV10", "program": "dft", "known_error": "On insulators without a U in our tests, it told rightly whether a magnet has a net moment or is an antiferromagnet in 124 of 135, missed measured ordered moments by 0.4 μB on average, and gave an order to 9 of 22 that really have none. Its competing phases and elements may have used any of our builds. Put on one zero, their energies agreed within 0.13 meV per atom in nine of ten, but about one magnetic run in fifty ended in another state."}, "notes": ["The moments are spins alone, and a site's is that within a sphere whose radius is about 0.4 of its atom's shortest bond.", "r²SCAN makes azides too stable beside N₂. So an azide can seem stable though the real one would release energy by giving off N₂.", "Without a U, the gap in r²SCAN+rVV10 of a compound with moments on an open d shell can be several times too narrow."], "caution": "Some of these results are doubtful; see the notes after them.", "structure": {"cell": {"a": 8.062, "b": 8.506, "c": 10.467, "alpha": 65.87, "beta": 84.05, "gamma": 70.5}, "sites": [["Mn", "1a", 0, 0, 0], ["C", "2i", 0.1121, 0.2085, 0.6149], ["C", "2i", 0.129, 0.0243, 0.6808], ["C", "2i", 0.1259, 0.7571, 0.8205], ["C", "2i", 0.1649, 0.2721, 0.4777], ["C", "2i", 0.1949, 0.9107, 0.6074], ["C", "2i", 0.2308, 0.1571, 0.406], ["C", "2i", 0.2469, 0.9738, 0.47], ["C", "2i", 0.2458, 0.5745, 0.6775], ["C", "2i", 0.2964, 0.6178, 0.1527], ["C", "2i", 0.3605, 0.8475, 0.1765], ["C", "2i", 0.4259, 0.45, 0.7408], ["C", "2i", 0.4576, 0.4931, 0.2137], ["C", "2i", 0.4781, 0.2687, 0.7579], ["N", "2i", 0.0884, 0.9229, 0.8149], ["N", "2i", 0.1173, 0.2168, 0.921], ["N", "2i", 0.1782, 0.2753, 0.9832], ["N", "2i", 0.1897, 0.7414, 0.6997], ["N", "2i", 0.2383, 0.3345, 0.0429], ["N", "2i", 0.248, 0.7933, 0.1317], ["H", "2i", 0.0621, 0.2955, 0.6716], ["H", "2i", 0.1131, 0.64, 0.91], ["H", "2i", 0.1553, 0.4144, 0.4239], ["H", "2i", 0.1498, 0.5029, 0.7227], ["H", "2i", 0.2026, 0.5753, 0.1188], ["H", "2i", 0.2411, 0.6103, 0.5647], ["H", "2i", 0.2668, 0.2128, 0.2978], ["H", "2i", 0.2966, 0.885, 0.4147], ["H", "2i", 0.3195, 0.9901, 0.1587], ["H", "2i", 0.3918, 0.2167, 0.7254], ["H", "2i", 0.4905, 0.3546, 0.2225]], "relaxed_in": "r²SCAN+rVV10", "starting_structure": "a measured one from the Crystallography Open Database"}, "values": {"magnetic_order": "ferromagnetic", "kind_of_order_is_decided_in_this_method": false, "net_moment_μB_per_formula_unit": 5.0, "magnetisation_T": 0.094, "site_moments_μB": {"Mn": 4.17}, "list_of_orders": [{"order": "spins opposed in all of the Mn–Mn pairs at 8.06 Å, all at 8.51 Å and none at 10.45 Å", "energy_meV_per_magnetic_atom": -0.2}, {"order": "spins opposed in all of the Mn–Mn pairs at 8.06 Å, all at 8.51 Å and all at 10.45 Å", "energy_meV_per_magnetic_atom": -0.2}, {"order": "spins opposed in none of the Mn–Mn pairs at 8.06 Å, all at 8.51 Å and none at 10.45 Å", "energy_meV_per_magnetic_atom": -0.1}, {"order": "spins opposed in none of the Mn–Mn pairs at 8.06 Å, all at 8.51 Å and all at 10.45 Å", "energy_meV_per_magnetic_atom": -0.1}, {"order": "parallel spins", "energy_meV_per_magnetic_atom": 0}]}, "ground_state": {"method": "r²SCAN+rVV10", "program": "dft", "energy_above_hull_meV_per_atom": 232}, "notes_on_the_results": {"notes": ["By their coarse meshes of k-points, the list's energies can be several meV off.", "Its volume ends 5% smaller than in the measured structure from which it began. The calculation leaves out thermal and zero-point expansion.", "The magnetic order is undecided, since the lowest states are too close to rank with confidence. One of them has opposed spins and no net moment, and the values are for another. The spins lie 8.1 Å or more apart and hardly couple, so they would be paramagnetic at all but the lowest temperatures.", "No state is clearly lower than this one, of those found from eight collinear starts. The list's distances and energies, per Mn, are from rougher runs with fewer k-points, on the structure relaxed from parallel spins. With the full k-points, and relaxed only where that promised a gain, the best other state lies 0.2 meV per Mn lower. That is so slight that parallel spins are shown by convention. In the rougher runs, an opposed order at −0.1 meV per Mn has a gap in r²SCAN+rVV10 that is 0.05 eV wider than parallel spins'. The list leaves out further states, from 0.0 up.", "Holding a net 1 μB per Mn in place of 5 costs 1.7 eV with no atom moved, so that wasn't relaxed. Holding a net 3 μB per Mn in place of 5 costs 1.6 eV with no atom moved, so that wasn't relaxed."]}}